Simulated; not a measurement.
{"formula": "CaMgSi", "space_group": "Pnma", "property": "refractive index and optical absorption", "method": {"name": "r²SCAN by independent particles, moved to HSE06's gap, without excitons, local fields, phonons or spin–orbit coupling", "program": "dft", "known_error": "In our tests on 54 crystals with direct gaps over 1.2 eV, it missed the refractive index measured below the gap by 3% on average, while Abbe numbers were about a quarter too high, and absorption near the edge was often only half the measured."}, "caution": "The crystal's structure or ground state is in some doubt; see the notes after the results.", "structure": {"cell": {"a": 7.472, "b": 4.425, "c": 8.275}, "sites": [["Ca", "4c", 0.0188, 0.25, 0.181], ["Mg", "4c", 0.1434, 0.25, 0.5638], ["Si", "4c", 0.2709, 0.25, 0.886]], "relaxed_in": "r²SCAN", "starting_structure": "a measured one from the Crystallography Open Database"}, "values": {"refractive_index_at_long_wavelengths": 3.95, "electronic_permittivity": 15.6, "refractive_index_at_589_nm": 5.13, "refractive_index_at_589_nm_by_polarisation": {"along a": 5.5, "along b": 4.49, "along c": 5.38}, "birefringence_at_long_wavelengths": 0.202, "birefringence_at_589_nm": 1.005, "abbe_number": null, "onset_of_direct_absorption_at_1_per_μm_eV": 1.09, "onset_above_band_gap_eV": 0.8, "onset_of_direct_absorption_at_10_per_μm_eV": 1.62, "direct_absorption_at_589_nm_per_μm": 58, "efficiency_of_an_ideal_solar_cell_0.5_μm_thick_by_direct_absorption_percent": 3.1}, "ground_state": {"method": "r²SCAN", "program": "dft", "energy_above_hull_meV_per_atom": 0, "magnetic_order": "none"}, "notes_on_the_results": {"notes": ["Every transition is moved up by 0.15 eV, which makes the least direct gap 0.33 eV, as in HSE06. The band gap in HSE06 is 0.29 eV, and without phonons nothing is absorbed between the two.", "The transition across r²SCAN's least direct gap, at Γ, is forbidden or nearly so: its Kane energy 2|p|²/m is under 0.01 eV. The first transition at that point whose mean Kane energy is 1 eV or more lies 1.16 eV higher.", "Direct absorption that is under 1 per μm, but can still matter in a thick piece, begins at the least direct gap of 0.33 eV.", "Some polarisation reaches 1 per μm at 0.81 eV, and at 1.25 eV all of them do, a spread of 0.44 eV. By axis, it is first reached at 1.25 eV along a, 0.81 eV along b and 1.23 eV along c.", "Up to 7 eV, the mean ε₂, smoothed, has a peak of 30 at 2.6 eV.", "Light of 589 nm lies above the direct gap, so the index there is the real part of a complex one, which we haven't tested and which can change fast with the wavelength. The mean index doesn't rise from 656 nm to 486, where it is 5.50 and 4.62, so it has no Abbe number.", "Sunlight (AM1.5G) offers 69.0 mA/cm² above the band gap of 0.29 eV, of which a film 500 nm thick on a mirror, with no reflection at its front, absorbs 49.3. With only the radiative loss of a perfect absorber with that gap, a film's efficiency would be 3.1%.", "The onsets share the error of HSE06's gap. In our tests on 27 semiconductors to which it gave under 1 eV, HSE06 missed the measured gap by 0.2 eV on average.", "The remaining notes are on the crystal's structure and ground state.", "Learned potentials relaxed some other structures of this formula and put them higher, and DFT didn't calculate them, so one may still be lower.", "In r²SCAN, a gap as narrow as this crystal's is often half the real one, or less."]}, "run_times": {"this_property": ["HSE06 single point with band energies, 3 runs (12 atoms, 54 k-points): from 74 s (bands at 1 k-point) to 2.0 min (bands at 2 k-points) on 16 vCPUs, summing to 4.9 min.", "r²SCAN single point with independent-particle optics, 2 runs (12 atoms, 128 k-points): 10 s (1 k-point for the optics, 36 empty bands) and 9.6 min (72 empty bands) on 4 vCPUs.", "Together these used 2.0 vCPU-hours."]}}